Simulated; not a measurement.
{"formula": "YTiGe4", "space_group": "Amm2", "property": "optical response and colour of a metal", "method": {"name": "r²SCAN", "program": "dft", "known_error": "In our tests on 21 metals, its reflectance near 633 nm missed the measured one by 4 percentage points in the median, but by 19 to 28 in copper, TiN and AuAl₂, and in an earlier test by 38 in VN."}, "notes": ["The spectrum is that of independent particles, without local fields or spin–orbit coupling. The free electrons' damping isn't calculated, but taken as 0.1 eV. The transitions between bands are smeared by 0.1 eV, and their lifetimes, which would smooth peaks and dips, are left out.", "A reflectance is a flat surface's at normal incidence, and the colour is that of its mirror reflection in daylight. They and ε are means over polarisations. The film is free-standing and has that mean ε, and the sunlight is AM1.5G. The sphere is far smaller than the wavelength, and a value for a range is a mean over photon energy.", "The lowest plasmon is taken as the first energy at which ε₁ rises through zero with an ε₂ under 2, or under 5 if that zero is sharp. The strongest peak of energy loss can lie far higher. Over 8 eV ε₁ often grazes zero, so the plasmon can be many eV wide, and another zero could have counted. Its energy hasn't been tested against measurement."], "structure": {"cell": {"a": 3.767, "b": 3.794, "c": 15.678}, "sites": [["Y", "2a", 0, 0, 0], ["Ti", "2b", 0.5, 0, 0.215], ["Ge", "2a", 0, 0, 0.3488], ["Ge", "2a", 0, 0, 0.6775], ["Ge", "2b", 0.5, 0, 0.5722], ["Ge", "2b", 0.5, 0, 0.8469]], "relaxed_in": "r²SCAN", "starting_structure": "a guess, made by putting other elements into a structure that a learned potential had relaxed, and scaling its cell"}, "values": {"unscreened_plasma_energy_of_free_electrons_eV": 3.7, "least_unscreened_plasma_energy_over_polarisations_eV": 1.92, "polarisation_of_plasmon_and_onset": "along b", "lowest_plasmon_eV": 16.95, "interband_onset_eV": null, "reflectance_percent": {"450 nm": 53, "550 nm": 53, "633 nm": 52, "650 nm": 52}, "permittivity_at_633_nm": {"ε1": 5.7, "ε2": 21}, "interband_ε2": {"0.5 eV": 60, "0.75 eV": 46, "1 eV": 38, "1.25 eV": 29, "1.5 eV": 27, "2 eV": 21, "3 eV": 19, "5 eV": 13}, "colour_CIELAB": {"L*": 78, "a*": -1, "b*": 0, "C*": 1}, "sunlight_absorbed_by_an_opaque_piece_percent": 43, "daylight_through_a_10_nm_film_percent": 20, "width_of_hyperbolic_range_eV": 0.0, "absorption_of_a_small_sphere_in_water_um2_per_um3": {"400 to 700 nm": 12, "700 to 1350 nm": 4.5}, "mean_interband_ε2_from_800_to_2500_nm": 38}, "ground_state": {"method": "r²SCAN", "program": "dft", "energy_above_hull_meV_per_atom": 46, "magnetic_order": "none"}, "notes_on_the_results": {"notes": ["The free electrons' plasma energy is 3.70 eV (4.2 along a, 4.4 along b and 1.9 along c). The plasmon is given for light polarised along b, where the crystal conducts best. That polarisation's ε₁ first rises through zero at 1.82 eV, but with an ε₂ of 21 that is too damped to count as a plasmon. The lowest zero that is sharp, or has little loss, is the plasmon at 16.95 eV.", "For light polarised along b, the ε₂ of the transitions between bands is already over 1 at 0.3 eV, the lowest energy that is looked at, so no onset is given. A clear window, in which it stays under 1 just above the plasmon, is looked for only where the plasmon lies under 5 eV.", "At 633 nm, depending on the polarisation, it reflects 54% along a, 54% along b and 49% along c, a contrast of 5 points.", "The absorption of a small sphere of it in water has no strong, clear peak between 0.5 and 5 eV, but rises to 41 μm² per μm³ by 5 eV. The sphere's plasmon needs ε₁ near −3.5 and a small ε₂.", "From 2.98 eV to 4.85 eV, ε₁ is negative for one polarisation and positive for another, and that is the widest of several such stretches. But to count as hyperbolic it has to be larger in size than ε₂ in both, and no such range is 0.05 eV wide. Within that stretch it comes nearest at 3.65 eV, where ε is −2.2 + 18i along a, −2.5 + 15i along b and 2.5 + 16i along c."]}, "run_times": {"this_property": ["r²SCAN single point with independent-particle optics (6 atoms, 512 k-points, 256-point k-mesh for the optics, 84 bands, k·p interpolation between the k-points): 57 s on 4 vCPUs (AMD EPYC)."]}}